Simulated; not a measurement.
{"formula": "NdMoO4Br", "space_group": "P-1", "property": "relaxed structure and formation energy", "method": {"name": "r²SCAN", "program": "our DFT code", "known_error": "On compounds of trivalent lanthanides with 4f in the core in our tests, it missed measured volumes by 1.5% and five formation enthalpies by 0.1 eV per atom on average. Its competing phases and elements may have used any of our builds. Put on one zero, their energies agreed within 0.13 meV per atom in nine of ten, but about one magnetic run in fifty ended in another state."}, "notes": ["The hull is built from a list of measured and predicted phases of these elements, in the same method. Most of those were relaxed by a learned potential and then loosely by DFT, which in a few left the potential's cell as it was.", "A label such as Nd1 counts that element's sites, in the structure's order.", "Nd is calculated as trivalent, with its 4f electrons held in the core, so their moment and levels are left out. Its PAW file is pslibrary's, regenerated with an added f projector that was set by agreement with VASP.", "Holding 4f in the core leaves false steps in formation energy from one lanthanide to the next. In our tests against measurement, and relative to La₂O₃, the sesquioxides in plain r²SCAN are bound too weakly by 0.4 eV for each Pr, 0.25 for Nd and 0.1 for Sm, and too strongly by up to 0.1 for Tb to Er and 0.2 for Tm. Gd's and Lu's, with 4f in the valence, are 0.15 and 0.2 too weak on that scale. The steps are smaller in alloys. The energy above the hull mostly cancels these steps. A frozen 4f shell overstates the lanthanides' contraction. In our r²SCAN tests against measured cells, insulators' volumes were typically 2% too large with Pr or Nd and 1 to 2% too small with Dy to Tm, against 0.5% too large with Y, La or Lu.", "The gap in r²SCAN is usually too narrow, but the 4f levels that are left out, above all Pr's and Tb's, can really lie inside a wide gap, and make the real one narrower still."], "values": {"formation_energy_eV_per_atom": -2.628, "energy_above_hull_meV_per_atom": 0, "band_gap_eV": 2.33, "gap_is_direct": false, "least_direct_gap_eV": 2.65, "density_g_per_cm3": 4.79, "volume_Å3_per_atom": 19.03, "magnetic_order_without_4f_moments": "none", "dimensions_of_bonding": 3, "is_polar": false, "nearest_neighbours_Å": {"Mo–O": 1.74, "Nd–O": 2.39, "Nd–Br": 2.98}, "neighbours": {"Nd1": "7 O at 2.39 to 2.78 Å and 1 Br at 3.05 Å", "Nd2": "5 O at 2.39 to 2.64 Å and 3 Br (2 at 2.98 and 1 at 2.99 Å)", "Mo1 and Mo2": "4 O at 1.74 to 1.80 Å [MoO₄ tetrahedron, angles 100 to 113°]", "O1, O2 and O3": "1 Mo at 1.79 to 1.80 Å and 2 Nd at 2.40 to 2.64 Å", "O4, O5, O7 and O8": "1 Mo at 1.74 to 1.75 Å and 1 Nd at 2.39 to 2.41 Å", "O6": "1 Mo at 1.78 Å and 2 Nd at 2.39 and 2.78 Å", "Br1": "2 Nd at 2.98 and 2.99 Å (106° apart)", "Br2": "2 Nd at 2.98 and 3.05 Å (132° apart)"}, "shortest_distances_of_other_pairs_Å": {"Nd–Mo": 3.39}, "lowest_mixture_of_other_formulas": [{"formula": "Nd2Mo3O12", "space_group": "C2/c", "share_of_atoms": 0.809, "formation_energy_eV_per_atom": -2.709, "structure_is_from": "the Materials Project"}, {"formula": "NdBr3", "space_group": "Cmcm", "share_of_atoms": 0.191, "formation_energy_eV_per_atom": -2.177, "structure_is_from": "the Materials Project"}], "energy_above_that_mixture_meV_per_atom": -21}, "structure": {"cell": {"a": 6.975, "b": 7.435, "c": 11.295, "alpha": 106.49, "beta": 106.85, "gamma": 92.25}, "sites": [["Nd", "2i", 0.1032, 0.3577, 0.2319], ["Nd", "2i", 0.1428, 0.1256, 0.731], ["Mo", "2i", 0.2343, 0.8191, 0.1341], ["Mo", "2i", 0.2745, 0.5895, 0.6314], ["O", "2i", 0.109, 0.021, 0.1794], ["O", "2i", 0.1246, 0.6628, 0.1994], ["O", "2i", 0.1635, 0.7932, 0.6972], ["O", "2i", 0.1761, 0.7326, 0.9652], ["O", "2i", 0.1815, 0.509, 0.4612], ["O", "2i", 0.19, 0.4295, 0.7025], ["O", "2i", 0.4629, 0.3683, 0.3218], ["O", "2i", 0.4957, 0.8685, 0.2066], ["Br", "2i", 0.2449, 0.0338, 0.4827], ["Br", "2i", 0.3056, 0.288, 0.0196]], "relaxed_in": "r²SCAN", "before_relaxation": {"source": "a calculated one from the Materials Project", "space_group": "P-1", "cell": {"a": 7.052, "b": 7.517, "c": 11.346, "alpha": 106.2, "beta": 106.72, "gamma": 92.45}, "sites": [["Nd", "2i", 0.1048, 0.3541, 0.2311], ["Nd", "2i", 0.1443, 0.1265, 0.7303], ["Mo", "2i", 0.2345, 0.8174, 0.1341], ["Mo", "2i", 0.2756, 0.5927, 0.6306], ["O", "2i", 0.1081, 0.02, 0.1795], ["O", "2i", 0.1238, 0.6587, 0.1996], ["O", "2i", 0.1615, 0.7957, 0.6972], ["O", "2i", 0.1754, 0.7322, 0.9634], ["O", "2i", 0.1813, 0.5104, 0.4587], ["O", "2i", 0.1975, 0.4293, 0.703], ["O", "2i", 0.4602, 0.3609, 0.3228], ["O", "2i", 0.4979, 0.8668, 0.2066], ["Br", "2i", 0.2429, 0.0312, 0.4818], ["Br", "2i", 0.3054, 0.2878, 0.0194]]}}, "notes_on_the_results": {"notes": ["DFT reaches this structure both by itself and after a learned potential has taken the relaxation's first steps. No distortion of lower symmetry was looked for, except any that an order of spins or orbitals brings, so the crystal may be unstable against one.", "Through its 7 O and 1 Br, Nd1 shares edges with 2 Nd and 1 Mo, and corners with 1 Nd and 5 Mo. Through its 5 O and 3 Br, Nd2 shares edges with 3 Nd and 1 Mo, and corners with 1 Nd and 3 Mo. Through its 4 O, each Mo shares an edge with 1 Nd, and corners with 4 Nd.", "The formation energy is relative to double hcp Nd, bcc Mo, O₂ molecules and solid Br₂.", "Another structure of this formula, one built by analogy with a form of LaMoO₄Br, in space group Pc, lies 2 meV per atom below the crystal, which counts as a tie, and its volume is about 15% smaller.", "The relaxed crystal is itself among the listed phases, one from the Materials Project, and the Materials Project or the COD lists a sample in its space group.", "No moments survive from a start with parallel spins.", "The band gap is indirect, from the zone-boundary point k = (0, 0.5, −0.5) to the zone-boundary point k = (0.5, 0, −0.5). The least direct gap lies at a point near k = (0.11, 0.04, −0.3). Here k is in the reciprocal axes of the conventional cell."]}, "run_times": {"relaxation_and_ground_state": ["The learned potential PET-OMat, first guess at the structure, which DFT may not use (28 atoms): 15 s on 4 vCPUs (AMD EPYC).", "Our DFT code, r²SCAN single point, 3 runs (28 atoms): from 11 s (24 k-points, spin-polarised) to 22 s (96 k-points) on 16 vCPUs (AMD EPYC), summing to 48 s.", "Our DFT code, r²SCAN relaxation, 2 runs (28 atoms): 13 s (12 k-points, 6 steps) and 22 s (24 k-points, 7 steps) on 16 vCPUs (AMD EPYC).", "Our DFT code, r²SCAN single point with band energies, 3 runs (28 atoms, 24 k-points): from 13 s (bands at 30 k-points) to 27 s (bands at 107 k-points) on 16 vCPUs (AMD EPYC), summing to 57 s.", "Together these used 38 vCPU-minutes."]}}